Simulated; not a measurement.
{"subject": "Diffusion of one Mo adatom on bare ZrN(100)", "series": ["Adatoms on bare ZrN(100), in which the adatom changes", "Mo adatoms on bare faces of compounds and semiconductors, in which the substrate changes"], "substrate": "The cell has Zr₃₆N₃₆ and one adatom, in 9.71 × 9.71 Å at 90°, and is 22.4 Å high. The slab was cut from the bulk crystal, with 4 atomic layers. The lowest 2 are held at the bulk's places. Its lattice constants are r²SCAN+rVV10's. The clean slab was relaxed in each semilocal method, also from one random shake, which found nothing lower by over 0.02 eV.", "method": {"r²SCAN+rVV10": "Plane-wave PAW in the DFT code, with a cutoff of 510 eV (the middle of a smooth one), 3 × 3 k-points centred on Γ, Gaussian smearing of 0.15 eV extrapolated to zero, and a dipole correction. Spin is collinear, with a free moment. Each site and saddle is converged to 0.03 eV/Å on DFT's own forces, and each saddle's DFT curvature along its path is negative or nearly zero, unless a doubt says otherwise. Forces had an SCF tolerance of 1e-6 eV an atom, which is looser than the default. Each energy had the default, and the program's search for lower electronic states.", "rev-vdW-DF2": "Converged in the same way in the same cell, with a cutoff of 510 eV. r²SCAN+rVV10's points didn't give its barriers, so it had a search of its own, from those paths.", "RPBE": "Converged in the same way in the same cell, with a cutoff of 510 eV. r²SCAN+rVV10's points didn't give its barriers, so it had a search of its own, from those paths.", "search": "The learned potential PET-MAD-S v1.6.0 and then PET-OMat-S v1.0.0, corrected to this case's 49 r²SCAN+rVV10 points, proposed the structures. From 6 unlike places it found 2 sites and traced 1 path between sites. Exchange with the surface's atoms isn't covered. Every energy here is DFT's, but which sites a saddle joins, and the stability of each point in other directions, rest on that corrected potential.", "left_out": "The energies have no zero-point or thermal part, and no spin–orbit coupling. The cell is neutral, and the surface has no defects but those named."}, "known_errors": ["Against 87 measured barriers on flat faces, mostly of metals, r²SCAN+rVV10's median error is 26% (0.08 eV), more often too high than too low, which misses our mark of 20%. Between cases that share an adatom or a substrate and differ by over 0.1 eV, it has the right order in 169 of 186 pairs, with a mean error of 47% of the mean difference. The measurements have errors too, and those of different laboratories sometimes differ severalfold. Only 9 of them aren't on metals (Ge(001), Si(001), TiO2(110), graphene), and there the median error is 31% (0.09 eV), or 26% in PBEsol.", "Against 26 measured adsorption energies of metal atoms, nearly all on metals, r²SCAN+rVV10's median error is 26% (0.53 eV; always guessing the measured median gives 15%), and it binds too strongly in 21. That misses our mark of 10%.", "A harder search from other starts, begun on another potential, was made for 19 random cases of this sort (4 slower ones, on the less symmetric faces above all, had not ended, and may do worse). It changed 1 of 18 barriers by over 0.03 eV (+0.12 eV), and 3 more had a value in only one of the searches. Rearranged structures are only met by chance, and it met one over 0.1 eV below the usual search's lowest in 4 of those cases. In one its lowest site was 0.1 eV (3%) lower.", "Thicker or wider slabs of this sort weren't tried with an adatom."], "meanings": "An adsorption energy is from the clean slab and the free atom, and is negative where the atom binds. A barrier for hopping is the highest saddle on the lowest route that was found from the adatom's lowest site to a copy of it, less that site's energy. A structure counts as rearranged, and not as a site, if an atom of the slab has left its place, or if the adatom lies over 2 Å below where it would touch the slab from above (by covalent radii).", "doubts": ["Some of these results are doubtful; see the notes after them."], "energies_eV": {"barrier for hopping, in the easiest direction": {"rev-vdW-DF2": 1.274, "RPBE": 1.32}, "adsorption energy": {"r²SCAN+rVV10": -2.611, "rev-vdW-DF2": -3.436, "RPBE": -2.37}}, "not_found": ["r²SCAN+rVV10 has no barrier for hopping in the easiest direction, as it didn't converge on a saddle at the top of the path."], "agreement_between_methods": ["The barrier for hopping spans 0.046 eV among these 2 methods, or 4% of their mean size.", "The adsorption energy spans 1.066 eV among these 3 methods, or 38% of their mean size.", "They agree on the sign of each energy that more than one of them gives."], "rates_per_second": {"about": "At 25, 100, 250 and 400 °C, for crossing one copy of that saddle from the site that its barrier counts from, by transition-state theory with no tunnelling or recrossing. The prefactors haven't been checked against measurements, and an error of 0.1 eV in a barrier changes a rate 49-fold at 25 °C and 5.6-fold at 400 °C.", "hopping, in the easiest direction": {"prefactor": "6.2e12, 7.8e12, 1.1e13, 1.4e13 (assumed to be kT/h, so these rates may be tenfold off or more)", "rev-vdW-DF2": "1.8e-9, 4.8e-5, 5.8e0, 4.1e3", "RPBE": "3.0e-10, 1.2e-5, 2.1e0, 1.8e3", "fastest_over_slowest": "6, 4.2, 2.8, 2.2"}}, "sites_and_saddles_in_r²SCAN+rVV10": {"lowest site": {"nearest_neighbours_A": "1 N at 1.96, 1 Zr at 2.86, 3 Zr at 2.87", "height_over_the_clean_slab's_outermost_atom_A": 1.74, "most_displaced_atom_of_the_slab": "N, by 0.22 Å", "adatom's_Bader_charge_e": -0.52, "adatom's_Hirshfeld_moment_muB": 0.84, "cell's_moment_muB": 0.65, "change_in_the_work_function_eV": 0.26, "atoms_around_the_adatom_A": "Mo 0.00 0.00 0.00; N 0.00 0.00 -1.96; Zr -1.61 -1.61 -1.74; Zr -1.61 1.61 -1.74; Zr 1.61 -1.61 -1.74; Zr 1.62 1.61 -1.74; N -3.28 0.00 -1.82; N 0.00 -3.29 -1.82; N 0.00 3.29 -1.82; N 3.29 0.00 -1.82; Zr 0.00 0.00 -4.04"}}, "in_the_other_searches": {"rev-vdW-DF2": {"lowest site": {"nearest_neighbours_A": "1 N at 1.93, 4 Zr at 2.87", "size_of_the_adatom's_moment_muB": 0.0}, "saddle of the easiest hop": {"nearest_neighbours_A": "1 N at 2.17, 1 N at 2.31, 2 Zr at 2.48", "size_of_the_adatom's_moment_muB": 0.0}}, "RPBE": {"lowest site": {"nearest_neighbours_A": "1 N at 1.96, 4 Zr at 2.88", "size_of_the_adatom's_moment_muB": 0.0}, "saddle of the easiest hop": {"nearest_neighbours_A": "1 N at 2.16, 1 N at 2.38, 2 Zr at 2.50", "size_of_the_adatom's_moment_muB": 0.0}}}, "clean_surface": {"work_function_eV": {"r²SCAN+rVV10": 2.27, "rev-vdW-DF2": 2.72, "RPBE": 2.16}, "top_layer's_d_band_centre_from_the_Fermi_level_eV": {"r²SCAN+rVV10": {"Zr": 1.39}}}, "free_atom": {"moment_muB": {"r²SCAN+rVV10": 6.0, "rev-vdW-DF2": 6.0, "RPBE": 6.0}}, "notes_on_the_results": {"doubts": ["For the lowest site and clean slab, the program warned in r²SCAN+rVV10 that some electron density remains in the middle of the vacuum.", "For the lowest site and clean slab, the program warned in rev-vdW-DF2 that some electron density remains in the middle of the vacuum.", "For the lowest site and clean slab, the program warned in RPBE that some electron density remains in the middle of the vacuum."]}, "run_times": ["r²SCAN+rVV10 relaxation of a clean slab (72 atoms): 314 s on 16 vCPUs (AMD EPYC).", "search for sites and paths on the learned potential PET-MAD-S v1.6.0 (73 atoms): 104 s on 8 vCPUs (AMD EPYC).", "r²SCAN+rVV10 single points that steer the search in the DFT code, 4 runs (73 atoms): 210 to 897 s each on 16 vCPUs (AMD EPYC, Intel Xeon).", "search for sites and paths on the learned potential PET-OMat-S v1.0.0, corrected to the DFT points so far, 9 runs (73 atoms): 110 to 237 s each on 8 vCPUs (AMD EPYC, Intel Xeon).", "r²SCAN+rVV10 points that settle a minimum, and its search for lower states, in the DFT code, 2 runs (73 atoms): 1,591 to 1,781 s each on 16 vCPUs (AMD EPYC, Intel Xeon).", "r²SCAN+rVV10 points that settle a saddle, and its search for lower states, in the DFT code, 4 runs (73 atoms): 424 to 5,135 s each on 16 vCPUs (AMD EPYC).", "r²SCAN+rVV10 single point of a clean slab, with the search for lower states, in the DFT code (72 atoms): 300 s on 16 vCPUs (AMD EPYC).", "r²SCAN+rVV10 states of a free atom in the DFT code (1 atoms): 32 s on 8 vCPUs (AMD EPYC).", "rev-vdW-DF2 relaxation of a clean slab, 2 runs (72 atoms): 18 to 188 s each on 16 vCPUs (AMD EPYC).", "rev-vdW-DF2 single point of a clean slab, with the search for lower states, in the DFT code (72 atoms): 168 s on 16 vCPUs (AMD EPYC).", "rev-vdW-DF2 states of a free atom in the DFT code (1 atoms): 24 s on 8 vCPUs (AMD EPYC).", "rev-vdW-DF2 points that settle a minimum, and its search for lower states, in the DFT code (73 atoms): 482 s on 16 vCPUs (AMD EPYC).", "rev-vdW-DF2 single points that steer the search in the DFT code, 2 runs (73 atoms): 30 to 193 s each on 16 vCPUs (AMD EPYC, Intel Xeon 6975P-C).", "search for sites and paths on the learned potential PET-OMAD-S v1.0.0, corrected to the DFT points so far, 5 runs (73 atoms): 83 to 225 s each on 8 vCPUs (AMD EPYC, Intel Xeon).", "rev-vdW-DF2 points that settle a saddle, and its search for lower states, in the DFT code (73 atoms): 1,134 s on 16 vCPUs (AMD EPYC).", "RPBE relaxation of a clean slab, 2 runs (72 atoms): 15 to 161 s each on 16 vCPUs (AMD EPYC).", "RPBE single point of a clean slab, with the search for lower states, in the DFT code (72 atoms): 232 s on 16 vCPUs (AMD EPYC).", "RPBE states of a free atom in the DFT code (1 atoms): 12 s on 8 vCPUs (AMD EPYC).", "RPBE points that settle a minimum, and its search for lower states, in the DFT code, 4 runs (73 atoms): 252 to 831 s each on 16 vCPUs (AMD EPYC, AMD EPYC 9755, Intel Xeon).", "RPBE single points that steer the search in the DFT code, 2 runs (73 atoms): 60 to 265 s each on 16 vCPUs (Intel Xeon Platinum 8488C).", "RPBE points that settle a saddle, and its search for lower states, in the DFT code (73 atoms): 2,236 s on 16 vCPUs (Intel Xeon)."]}